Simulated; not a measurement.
{"formula": "BaFeN3", "space_group": "Cmcm", "property": "band gap", "method": {"name": "HSE06, without phonons or spin–orbit coupling", "program": "dft", "known_error": "In our tests on 44 magnetic insulators of 3d metals, HSE06 missed the measured gap, mostly an edge of absorption, by 0.7 eV on average, and was usually too wide."}, "notes": ["HSE06's band edges were sought on its k-mesh, at points where the ground state's bands lie at or near their edges, and where its own levels pointed to a narrower gap. So a place that symmetry doesn't fix is usually taken from those bands, and is only rough.", "HSE06 can open a false gap in a magnetic chalcogenide, pnictide or intermetallic compound of V, Cr, Fe, Co or Ni that is really a metal, or make a real gap far too wide: in one of our tests three times the measured one.", "Coordinates of k are in the reciprocal axes of the conventional cell.", "The remaining notes are on the crystal's structure and ground state.", "r²SCAN can choose the wrong magnetic order, or give one to a crystal that really has none."], "structure": {"cell": {"a": 4.163, "b": 12.613, "c": 5.78}, "sites": [["Ba", "4c", 0, 0.3789, 0.25], ["Fe", "4c", 0, 0.0868, 0.25], ["N", "4a", 0, 0, 0], ["N", "8g", 0.1478, 0.6785, 0.25]], "relaxed_in": "r²SCAN", "starting_structure": "a calculated one from the Alexandria database"}, "values": {"band_gap_eV": 1.66, "gap_type": "indirect", "valence_top_at": "near k = (0.33, 0, 0)", "conduction_bottom_at": "zone-boundary point k = (0, 1, 0)", "least_direct_gap_eV": 1.73, "least_direct_gap_at": "zone-boundary point k = (0, 1, 0)"}, "ground_state": {"method": "r²SCAN", "program": "dft", "energy_above_hull_meV_per_atom": 0, "band_gap_eV": 0.43, "magnetic_order": "antiferromagnetic"}, "run_times": {"this_property": ["HSE06 single point with band energies (10 atoms, 48 k-points, bands at 2 k-points, spin-polarised): 37 s on 16 vCPUs (AMD EPYC)."]}}